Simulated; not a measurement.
{"formula": "Sr2CaRh4Sb3", "space_group": "P-4m2", "property": "electric field gradients and quadrupole couplings", "method": {"name": "r²SCAN", "program": "dft", "known_error": "In our tests on 74 crystals, 83 quadrupole couplings of various elements lay typically 10% from the measured ones, and within 25% four times in five, though small ones can be far off."}, "notes": ["The gradients are for atoms at rest. Vzz is the tensor's principal value of largest size. A coupling is the size of eQVzz/h, for the isotope's tabulated quadrupole moment Q (Stone, IAEA, INDC(NDS)-0833, 2021). A site's number counts its element's sites in the structure's order.", "Spin–orbit coupling is left out, which can move the gradients at and beside Sb. In our tests it moved some heavy elements' by next to nothing, and Bi's in Bi₂Se₃ by over half."], "caution": "Some of these results are doubtful; see the notes after them.", "structure": {"cell": {"a": 4.452, "c": 11.28}, "sites": [["Sr", "2g", 0, 0.5, 0.2584], ["Ca", "1a", 0, 0, 0], ["Rh", "1c", 0.5, 0.5, 0.5], ["Rh", "1d", 0, 0, 0.5], ["Rh", "2g", 0, 0.5, 0.8552], ["Sb", "1b", 0.5, 0.5, 0], ["Sb", "2g", 0, 0.5, 0.6268]], "relaxed_in": "r²SCAN", "starting_structure": "a calculated one from the Alexandria database"}, "values": {"sites": {"Sr": {"Vzz_1e21_V_per_m2": 2.57, "asymmetry": 0.73, "isotope": "87Sr", "quadrupole_coupling_size_MHz": 19.0, "highest_NQR_line_MHz": 3.02}, "Ca": {"Vzz_1e21_V_per_m2": 3.07, "asymmetry": 0.0, "isotope": "43Ca", "quadrupole_coupling_size_MHz": 3.03, "highest_NQR_line_MHz": 0.65}, "Rh1": {"Vzz_1e21_V_per_m2": -2.48, "asymmetry": 0.0}, "Rh2": {"Vzz_1e21_V_per_m2": -0.67, "asymmetry": 0.0}, "Rh3": {"Vzz_1e21_V_per_m2": 13.4, "asymmetry": 0.43}, "Sb1": {"Vzz_1e21_V_per_m2": 6.68, "asymmetry": 0.0, "Vzz_axis": "along c", "isotope": "121Sb", "quadrupole_coupling_size_MHz": 87.7, "highest_NQR_line_MHz": 26.3}, "Sb2": {"Vzz_1e21_V_per_m2": -7.34, "asymmetry": 0.49, "Vzz_axis": "along c (towards a neighbouring Rh)", "isotope": "121Sb", "quadrupole_coupling_size_MHz": 96.3, "highest_NQR_line_MHz": 27.7}}}, "ground_state": {"method": "r²SCAN", "program": "dft", "energy_above_hull_meV_per_atom": 23, "magnetic_order": "none"}, "notes_on_the_results": {"notes": ["By Löwdin's projections, Sb1's p orbital along the axis of Vzz holds 1.18 electrons, and the two across it 1.22 each on average; Sb2's p orbital along the axis of Vzz holds 1.14 electrons, and the two across it 1.13 each on average. These counts move charge from anions to cations, so they compare only between sites with like neighbours, and to about 0.03 electron. In our tests an imbalance of under 0.2 electron followed the gradient poorly.", "At Sr, Ca, Rh1, Rh2 and Rh3, a coarser mesh of k-points may change the gradient by up to a quarter, or by 0.04 × 10²¹ V/m² where it is small."]}, "run_times": {"this_property": ["r²SCAN single point with electric field gradients (10 atoms, 1,690 k-points): 31 s on 16 vCPUs (AMD EPYC).", "r²SCAN single point with electric field gradients (10 atoms, 784 k-points): 59 s on 4 vCPUs (AMD EPYC).", "r²SCAN single point (10 atoms, 384 k-points): 48 s on 4 vCPUs (AMD EPYC).", "Together these used 15 vCPU-minutes."]}}